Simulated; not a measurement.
{"property": "capture of carriers at a defect's level", "host": "cuprite Cu₂O", "formula": "Cu2O", "space_group": "Pn-3m", "defect": "N on a site of O", "symbol": "N_O", "level": "(+1/0)", "series": ["Capture at the levels of N_O in cuprite Cu₂O", "Capture at the (+1/0) level of N_O in cuprite Cu₂O, alone and with a neighbouring defect", "Capture at the (+1/0) level of defects on a site of O in cuprite Cu₂O", "Capture at the (+1/0) level of N on an anion's site, in several hosts"], "method": "Every value is calculated by DFT, and not measured, in our plane-wave PAW DFT code. Each is under its method's name: the screened hybrid HSE06; DD-r²SCAN, which is r²SCAN with a share of 1/ε∞ = 0.156 of unscreened exact exchange; the middle-range hybrid HISS; or plain r²SCAN, whose gap is too narrow. The cell has 120 sites, on r²SCAN's lattice, with one mean-value k-point and smooth cutoffs centred on 510 eV (HSE06 and HISS) and 540 eV (DD-r²SCAN and r²SCAN). Each charge's start came from a search of many sites, shapes and spins in r²SCAN and HSE06, on an earlier build. HSE06 relaxed those starts. To find two states that a downhill path joins, one charge's structure is then given the other charge and relaxed. Each method relaxed both states at those spins, and followed each along the line through the minima, with closed shells kept unpolarised. Lower electronic states were searched for at both minima's structures, and not at the other points. The points take a looser SCF tolerance than the default, which moved a test's energy by under 0.2 meV. Where the carrier leaves its orbital on the defect, the difference of the two curves is extended as a straight line. Levels have Kumagai and Oba's correction (Phys. Rev. B 89, 195205), and count from that method's own band edges. The ions beyond the cell are added, as a second vibration that a point charge displaces, to the relaxation energies, Huang–Rhys factors, light, barriers and cross-sections. Cross-sections follow Alkauskas, Yan and Van de Walle (Phys. Rev. B 90, 075202), on each method's anharmonic curves. All take HSE06's electron–phonon coupling with the bands within 26 meV of the edge, uncorrected for the cell's charge, and a point charge's Sommerfeld factor at HSE06's harmonic mean mass. That analysis is by our own code. There is no spin–orbit coupling, dispersion term, vibrational entropy or narrowing of the gap by vibrations.", "lab_check": {"result": "This kind missed most of the marks that were set before it was compared with measurements. Only its levels passed. The figures are HSE06's, mostly for Si, Ge and GaN, and no gate oxide or silicon nitride was checked.", "levels": "Passed in HSE06 and DD-r²SCAN, and missed in the other two. 55 of 57 were found, and missed by 0.13 eV on average (10% of the gap), and by up to 0.67. DD-r²SCAN's missed by 0.13, HISS's by 0.18 and r²SCAN's by 0.28. Differences within a host missed by 0.14 eV, which is 90% of their mean size, though those over 0.2 eV had the right sign in 93% of pairs. The only three in oxides (Ga₂O₃ and ZnO) were all about 0.4 eV too shallow (34 to 71% of their depth). HSE06's gaps of GaN and AlN are 8% too narrow, and the other hybrids' 5 to 16% too wide. Oxides' gaps may be further off.", "relaxation_energies": "Missed. 20 were too large by 0.17 eV on average (53% of the measured mean), as an offset and not a factor, and the other hybrids' were larger still. In GaN about 0.07 eV of that comes from how the measured ones are defined. Changes within a host were good to 28%, and those over 0.1 eV had the right sign in 96% of pairs. Ten phonon energies were 37% too low, largely as they leave out the ions beyond the cell.", "light": "Missed. All 16 energies were too low, by 0.45 eV on average (17%; DD-r²SCAN's missed by 12% and HISS's by 11%) and by up to 1.3 in ZnO, though changes over 0.2 eV within a host all had the right sign. Ten widths in GaN were within 11% on average, but their order was unreliable.", "cross_sections": "Missed badly. 30 of 44 got a value. The 16 that release under three times their relaxation energy were off by a median factor of 10, and by up to 10⁵. The other 14 were off by a median factor of about 6,000, and by up to 10¹⁰ or more, nearly all too low, as were all 7 at attractive centres.", "barriers": "Missed. The cross-sections' own had a value for only 11, which missed by 0.02 eV on average, or as much as their size. Of the 16 classical barriers on the curves, 8 were under 0.1 eV, and the rest were 0.12 to 2.3 eV. So a high barrier or a small cross-section here doesn't show that the real capture is slow."}, "known_error": "A random sample, of 69 levels of 25 defects, was repeated in HSE06 in a cell about twice as large, at one k-point. In gaps over 2 eV the levels moved by 0.3% of the gap on average, the relaxation energies by 1.5% of their mean and the barriers by 5% of theirs. In narrower gaps those were 1.3%, 7% and 27%, the last mostly in a few cases. Cross-sections typically moved under twofold, but at worst by over 10⁵ (in Ge). By the later, fuller set of those repeats, about one in nine distances between the minima, and one in seven Huang–Rhys factors, moved by 10% or more. Searching 26 crossings in all coordinates changed their barriers by about 20% of their mean, and lowered 5 by over 0.1 eV. In a small cell, VASP's HSE06 repeated 172 sums of the two relaxation energies to 0.3% of their mean in the wider gaps, and to 0.5% in the narrower. In one more it ended in another electronic state, and was 55% higher. A barrier that rests on an extended curve is rough. Searching 61 defects again, with three times the random moves, found a lower state at 7 of their 183 stable charges (4%).", "definitions": "Q is the mass-weighted distance along the straight line from the higher charge's minimum (x = 0) to the lower's (x = 1). A charge's relaxation energy is its energy at the other's structure above its own minimum. Its phonon energy is from the cell's curvature along Q about that minimum, and its Huang–Rhys factor counts the phonons in its relaxation. A barrier on the curves is the least classical energy at which the two states meet, with the carrier at its band's edge. Tunnelling or a crossing off the line can make a real activation energy far lower, and a repulsive centre's field adds to it. Marcus's is (released − λ)²/4λ, for the mean relaxation energy λ, where the two are within twofold. A capture is inverted if it releases more than the final charge's relaxation energy. Light's energies are vertical ones, between the level and that band's edge. They're given where they lie in the gap and both charges keep the carrier on the defect, and don't show that it glows. A width is at half height, for a Gaussian. It takes one vibration along the line for all those in the cell, and so is narrower than they would give wherever soft and stiff ones both take part. A cross-section is for direct capture by many phonons alone, into one final structure, and is the coefficient over √(3kT/m), with the density-of-states mass. It leaves out capture through excited or hydrogen-like states, other vibrations, Auger capture and light, so a real one can be far larger. The carrier is taken to be in its band, though many oxides trap holes by themselves. A host's atom between the sites, with an empty site beside it, has sometimes just swung aside by about 1 Å, with its bonds whole. A small v is a vacancy.", "notes_with_values_in_HSE06_unless_they_name_another_method": ["Some of these results are doubtful; see the notes after them."], "band_gap_eV": {"HSE06": 2.03, "DD-r²SCAN": 2.14, "HISS": 2.86, "r²SCAN": 0.79}, "level_above_valence_band_eV": {"HSE06": 0.01, "DD-r²SCAN": 0.13, "HISS": 0.06}, "distance_between_the_minima_u½Å": {"HSE06": 2.4, "DD-r²SCAN": 2.35, "HISS": 3.06}, "longest_move_of_an_atom_Å": {"HSE06": 0.09, "DD-r²SCAN": 0.12, "HISS": 0.17}, "part_of_each_relaxation_energy_from_ions_beyond_the_cell_eV": 0.03, "states": [{"charge": 1, "net_spin_μB": 2, "structure_in_HSE06": "One N lies on a 4-fold site of O, with 4 Cu at 1.80 Å.", "relaxation_energy_eV": {"HSE06": 0.07, "DD-r²SCAN": 0.07, "HISS": 0.11}, "phonon_energy_meV": {"HSE06": 8, "DD-r²SCAN": 7, "HISS": 9}, "Huang_Rhys_factor": {"HSE06": 5.6, "DD-r²SCAN": 5.1, "HISS": 8.6}}, {"charge": 0, "net_spin_μB": 1, "structure_in_HSE06": "One N lies on a 4-fold site of O, with 4 Cu at 1.80 Å.", "relaxation_energy_eV": {"HSE06": 0.07, "DD-r²SCAN": 0.07, "HISS": 0.12}, "phonon_energy_meV": {"HSE06": 8, "DD-r²SCAN": 7, "HISS": 9}, "Huang_Rhys_factor": {"HSE06": 5.3, "DD-r²SCAN": 4.9, "HISS": 10.0}}], "electron_capture": {"reaction": "N_O(+1) + e⁻ → N_O(0)", "centre": "attractive", "energy_released_eV": {"HSE06": 2.02, "DD-r²SCAN": 2.02, "HISS": 2.8}, "barrier_rests_on_an_extended_curve_in": "HSE06, DD-r²SCAN and HISS", "barrier_on_the_curves_eV": {"HSE06": "over 2.5", "DD-r²SCAN": "over 2.5", "HISS": "over 2.5"}, "Marcus's_barrier_eV": {"HSE06": "over 2.5", "DD-r²SCAN": "over 2.5", "HISS": "over 2.5"}, "emitted_light_eV": {"HSE06": 1.95, "DD-r²SCAN": 1.95, "HISS": 2.68}, "its_width_at_0_K_eV": {"HSE06": 0.12, "HISS": 0.13}, "absorbed_light_that_frees_the_carrier_eV": {"DD-r²SCAN": 2.08}, "doubts_on_the_cross_section": "In HSE06 the capture releases over three times its relaxation energy, where one vibration gives far too little, and other routes usually take over. An attractive centre often captures much faster through its hydrogen-like states.", "direct_multiphonon_cross_section_at_300_K_cm²": {"HSE06": "under 1e-24", "DD-r²SCAN": "under 1e-24", "HISS": "under 1e-24"}, "in_HSE06": {"coupling_eV_per_u½Å": 0.0011, "coupling_taken_at": "N_O(0)", "Sommerfeld_factor_at_300_K": 21.0}}, "hole_capture": {"reaction": "N_O(0) + h⁺ → N_O(+1)", "centre": "neutral", "energy_released_eV": {"HSE06": 0.01, "DD-r²SCAN": 0.13, "HISS": 0.06}, "barrier_rests_on_an_extended_curve_in": "DD-r²SCAN", "barrier_on_the_curves_eV": {"HSE06": 0.01, "DD-r²SCAN": 0.01, "HISS": 0.01}, "Marcus's_barrier_eV": {"HSE06": 0.01, "DD-r²SCAN": 0.01, "HISS": 0.01}, "emitted_light_eV": {"DD-r²SCAN": 0.06}, "absorbed_light_that_frees_the_carrier_eV": {"HSE06": 0.09, "DD-r²SCAN": 0.2, "HISS": 0.18}, "direct_multiphonon_cross_section_at_300_K_cm²": {"HSE06": 1.4e-15, "DD-r²SCAN": 3.5e-15, "HISS": 3.2e-15}, "its_range_among_the_hybrids_in_decades": 0.4, "in_HSE06": {"coupling_eV_per_u½Å": 0.0076, "coupling_taken_at": "N_O(+1)", "Sommerfeld_factor_at_300_K": 1.0, "coefficient_at_300_K_cm³_per_s": 1.2e-08, "cross_section_cm²": {"150 K": 2.4e-15, "450 K": 1.1e-15}, "its_activation_energy_near_300_K_eV": -0.02}}, "agreement_between_methods": {"the_level_lies": {"in the gap's lower half": "HSE06, DD-r²SCAN and HISS"}, "the_lower_barrier_on_the_curves_is": {"the hole's": "HSE06, DD-r²SCAN and HISS"}, "the_electron's_capture_is": {"inverted": "HSE06, DD-r²SCAN and HISS"}, "the_hole's_capture_is": {"not inverted": "HSE06 and HISS", "inverted": "DD-r²SCAN"}, "range_of_λ_among_the_hybrids_as_percent_of_its_mean": 56}, "atoms_in_HSE06": {"orbital_that_takes_the_carrier": "By Löwdin's projections at x = 0.5 and one k-point, which can make like atoms differ, it has 14% on Cu1 (mostly d), 12% on N1 (mostly p), 8% on Cu4 (mostly d), 7% on Cu8 (mostly d), 6% on Cu6 (mostly d) and 6% on Cu2 (mostly d), and 10% on the half of the atoms that is furthest from the defect.", "bonds_and_near_distances_that_change_most_Å_from_+1_to_0": ["Cu2–O3 1.859 → 1.871", "Cu8–O6 1.834 → 1.844", "Cu3–O2 1.857 → 1.867", "O5–Cu6 1.834 → 1.842", "Cu8–O4 1.835 → 1.844", "Cu6–O1 1.835 → 1.843"], "columns": "atom | place at x = 0, in Å from the defect's middle | move to x = 1, in Å | moments at x = 0 and 1, in μB | Bader charges likewise", "nearest_atoms": ["N1 | 0.00 0.00 0.00 | 0.00 -0.09 -0.02 | 0.21 0.15 | -1.18 -1.20", "Cu1 | 1.05 -1.03 -1.04 | 0.01 -0.07 -0.04 | 0.22 0.07 | 0.63 0.54", "Cu2 | 1.05 1.03 1.04 | -0.04 -0.03 -0.03 | 0.22 0.17 | 0.63 0.59", "Cu3 | -1.03 1.05 -1.04 | 0.03 -0.04 0.00 | 0.16 0.14 | 0.60 0.58", "Cu4 | -1.03 -1.05 1.03 | 0.00 -0.04 0.03 | 0.16 0.08 | 0.60 0.55", "Cu5 | -1.02 1.06 3.13 | -0.03 0.02 0.07 | 0.08 0.00 | 0.61 0.58", "Cu6 | 1.05 1.04 -3.13 | 0.02 0.03 -0.08 | 0.10 0.00 | 0.62 0.58", "Cu7 | -1.02 -1.06 -3.13 | -0.02 -0.01 -0.06 | 0.08 0.01 | 0.61 0.58", "Cu8 | 1.05 -1.04 3.13 | 0.01 -0.01 0.06 | 0.10 0.01 | 0.62 0.58", "O1 | 2.11 2.12 -2.10 | 0.02 0.01 -0.04 | 0.02 0.01 | -1.15 -1.16", "O2 | -2.10 2.14 -2.10 | 0.03 -0.02 0.01 | 0.00 0.00 | -1.17 -1.17", "O3 | 2.12 2.12 2.10 | -0.06 -0.02 -0.02 | 0.00 0.00 | -1.17 -1.17", "O4 | 2.11 -2.13 2.10 | 0.01 -0.01 0.04 | 0.02 0.01 | -1.15 -1.16", "O5 | 0.02 -0.01 -4.23 | 0.00 0.00 -0.05 | 0.02 0.00 | -1.15 -1.16", "O6 | 0.02 0.01 4.23 | 0.00 0.00 0.04 | 0.02 0.00 | -1.15 -1.16"]}, "curves_in_HSE06": {"columns": "x | Q in u½Å | the cell's energy in eV above its own minimum, of N_O(+1) | of N_O(0). Brackets mark a point that the curve leaves out, as one charge's electrons are changing their state there or before it, and a dash one that wasn't obtained.", "points": ["-7.15 | -17.17 | 2.635 | –", "-5.45 | -13.09 | 1.429 | –", "-3.72 | -8.94 | 0.624 | –", "-1.88 | -4.51 | 0.149 | (0.164)", "0.00 | 0.00 | 0.000 | 0.037", "0.25 | 0.60 | 0.002 | 0.021", "0.50 | 1.20 | 0.010 | 0.010", "0.75 | 1.80 | 0.022 | 0.002", "1.00 | 2.40 | 0.039 | 0.000", "2.87 | 6.89 | (0.290) | 0.144", "4.81 | 11.56 | – | 0.613", "6.69 | 16.07 | – | 1.426", "8.52 | 20.47 | – | 2.636"]}, "host_crystal": {"primitive_cell_Å": ["4.2470 0.0000 0.0000", "0.0000 4.2470 0.0000", "0.0000 0.0000 4.2470"], "supercell_matrix": [[-2, 1, 2], [2, -2, 1], [2, 1, 2]], "nearest_image_Å": 12.7, "means_over_directions_in_HSE06": {"optical_permittivity": 6.43, "static_permittivity": 7.32, "mean_longitudinal_optical_phonon_meV": 73}, "masses_of_one_band_and_valley_in_HSE06": {"electron": {"density_of_states": 0.86, "harmonic_mean": 0.86}, "hole": {"density_of_states": 1.9, "harmonic_mean": 0.49}}}, "notes_on_the_results": {"notes_with_values_in_HSE06_unless_they_name_another_method": ["In DD-r²SCAN the curves leave out one or more points at or between the minima, from where the energy or slope breaks from their trend, so barriers beyond that are less sure.", "In r²SCAN a carrier spread over the cell on relaxing, so there are no values."]}, "run_times": ["HSE06 relaxation and search for lower electronic states in our DFT code, 3 runs (120 atoms): 32 to 35 s each on one H100.", "HSE06 in our DFT code: both charges' relaxations, the points of both curves, and the searches for lower electronic states (120 atoms): 283 s on one H100.", "HSE06 relaxation of the perfect supercell, and band edges in the primitive cell, in our DFT code (120 atoms): 11 s on one H100.", "HSE06 electron–phonon couplings with the band edges in our DFT code (120 atoms): 227 s on one H100.", "DD-r²SCAN in our DFT code: both charges' relaxations, the points of both curves, and the searches for lower electronic states (120 atoms): 364 s on one H100.", "DD-r²SCAN relaxation of the perfect supercell, and band edges in the primitive cell, in our DFT code (120 atoms): 13 s on one H100.", "HISS in our DFT code: both charges' relaxations, the points of both curves, and the searches for lower electronic states (120 atoms): 411 s on one H100.", "HISS relaxation of the perfect supercell, and band edges in the primitive cell, in our DFT code (120 atoms): 23 s on one H100.", "r²SCAN in our DFT code: both charges' relaxations, the points of both curves, and the searches for lower electronic states (120 atoms): 1,198 s on 32 vCPUs (AMD EPYC 9755).", "r²SCAN relaxation of the perfect supercell, and band edges in the primitive cell, in our DFT code (120 atoms): 19 s on 32 vCPUs (AMD EPYC)."]}